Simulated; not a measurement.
{"formula": "CrSiO3", "space_group": "C2/c", "property": "magnetic ground state among collinear orders", "method": {"name": "r²SCAN+U (U = 1 eV on Cr)", "program": "dft", "known_error": "On oxides and halides with a U in our tests, it told rightly whether a magnet has a net moment or is an antiferromagnet in 158 of 184, missed measured ordered moments by 0.3 μB on average, and gave an order to 10 of 11 that really have none. Its competing phases and elements may have used any of our builds. Put on one zero, their energies agreed within 0.13 meV per atom in nine of ten, but about one magnetic run in fifty ended in another state."}, "notes": ["The moments are spins alone, and a site's is that within a sphere whose radius is about 0.4 of its atom's shortest bond.", "A label such as Cr1 counts that element's sites, in the structure's order.", "In our tests on oxides, the gap in r²SCAN with a U missed measured ones by 0.5 eV on average, and was about as often too wide as too narrow."], "caution": "Some of these results are doubtful; see the notes after them.", "structure": {"cell": {"a": 10.095, "b": 9.217, "c": 5.317, "beta": 111.39}, "sites": [["Cr", "4e", 0, 0.0999, 0.25], ["Cr", "4e", 0, 0.7347, 0.25], ["Si", "8f", 0.2073, 0.4114, 0.2266], ["O", "8f", 0.1202, 0.0955, 0.6495], ["O", "8f", 0.1281, 0.2583, 0.1413], ["O", "8f", 0.1523, 0.4959, 0.4418]], "relaxed_in": "r²SCAN+U (U = 1 eV on Cr)", "starting_structure": "a calculated one from the Open Quantum Materials Database"}, "values": {"magnetic_order": "antiferromagnetic", "kind_of_order_is_decided_in_this_method": true, "net_moment_μB_per_formula_unit": 0.0, "site_moments_μB": {"Cr1": [3.14, -3.14], "Cr2": [3.12, -3.12]}, "list_of_orders": [{"order": "the ground state's order (spins opposed in all of the Cr1–Cr2 pairs at 3.10 Å, all of the Cr1–Cr1 pairs at 3.24 Å and all of the Cr2–Cr2 pairs at 4.77 Å)", "energy_meV_per_magnetic_atom": -33}, {"order": "spins opposed in all of the Cr1–Cr2 pairs at 3.10 Å, all of the Cr1–Cr1 pairs at 3.24 Å and none of the Cr2–Cr2 pairs at 4.77 Å", "energy_meV_per_magnetic_atom": -33}, {"order": "spins opposed in all of the Cr1–Cr2 pairs at 3.10 Å, all of the Cr1–Cr1 pairs at 3.24 Å and half of the Cr2–Cr2 pairs at 4.77 Å", "energy_meV_per_magnetic_atom": -33}, {"order": "parallel spins", "energy_meV_per_magnetic_atom": 0}]}, "ground_state": {"method": "r²SCAN+U", "program": "dft", "energy_above_hull_meV_per_atom": 110}, "notes_on_the_results": {"notes": ["By their coarse meshes of k-points, the list's energies can be several meV off.", "The lowest calculated mixture of competing phases rests on the fitted energy of Cr, with which that metal's compounds are usually off by 0.1 eV for each of its atoms, and seldom by over 0.3. Alloys and other metal-rich compounds of Cr are left out in r²SCAN+U, and one of them might lower the mixture.", "Spins are opposed in all of the Cr1–Cr2 pairs at 3.07 Å and in all of the Cr1–Cr1 pairs at 3.23 Å. The spins form alternating (001) layers, 2.5 Å apart.", "This is the lowest state found from 22 collinear starts. The list's distances and energies, per Cr, are from rougher runs with fewer k-points, on the structure relaxed from parallel spins. With the two compared states relaxed and with the full k-points, this state lies 36 meV per Cr below parallel spins. The list leaves out further states, from −26 up.", "The electrons with a U may settle in several states, and this is the lowest that a search found in this cell."]}}